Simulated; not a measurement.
{"formula": "LaCeS2F2", "space_group": "P4mm", "property": "relaxed structure and formation energy", "method": {"name": "r²SCAN", "program": "dft", "known_error": "On oxides and halides in our tests, it missed measured formation enthalpies by 0.07 eV per atom and volumes by 1% on average."}, "notes": ["A learned potential took the relaxation's first steps, and DFT finished it. No distortion of lower symmetry was looked for, except any that an order of spins or orbitals brings, so the crystal may be unstable against one.", "The hull is built from a list of measured and predicted phases of these elements, in the same method. Most of those were relaxed by a learned potential and then loosely by DFT, which in a few left the potential's cell as it was.", "A label such as S1 counts that element's sites, in the structure's order.", "Our list of phases has no other structure of this formula, so none was compared.", "r²SCAN leaves the 4f electron of trivalent Ce at the Fermi level, which can make an insulator a metal. A partly filled 4f shell has several states in r²SCAN, and a calculation can end in one that is up to 0.1 eV per atom above the lowest.", "Beside the open 4f shell of trivalent Ce, Eu or Yb, the gap in r²SCAN usually opens at the 4f levels, and was 4 to 8 times too narrow in our tests on five oxides.", "r²SCAN can choose the wrong magnetic order, or give one to a crystal that really has none.", "The moment on Ce is the spin alone, without the orbital moment, which opposes the spin and is usually larger."], "caution": "Some of these results are doubtful; see the notes after them.", "structure": {"cell": {"a": 4.025, "c": 6.966}, "sites": [["La", "1a", 0, 0, 0], ["Ce", "1b", 0.5, 0.5, 0.4602], ["S", "1a", 0, 0, 0.5758], ["S", "1b", 0.5, 0.5, 0.8775], ["F", "2c", 0.5, 0, 0.2296]], "relaxed_in": "r²SCAN", "before_relaxation": {"source": "a calculated one from the Open Quantum Materials Database", "space_group": "P4mm", "cell": {"a": 3.983, "c": 6.996}, "sites": [["La", "1a", 0, 0, 0], ["Ce", "1b", 0.5, 0.5, 0.4627], ["S", "1a", 0, 0, 0.5842], ["S", "1b", 0.5, 0.5, 0.8786], ["F", "2c", 0.5, 0, 0.2313]]}}, "values": {"formation_energy_eV_per_atom": -3.408, "energy_above_hull_meV_per_atom": 1, "cohesive_energy_eV_per_atom": 6.0, "band_gap_eV": 0.33, "gap_is_direct": true, "least_direct_gap_eV": 0.33, "density_g_per_cm3": 5.61, "volume_Å3_per_atom": 18.8, "magnetic_order": "ferromagnetic", "kind_of_order_is_decided_in_this_method": false, "net_moment_μB_per_formula_unit": 1.0, "dimensions_of_bonding": 3, "is_polar": true, "nearest_neighbours_Å": {"Ce–F": 2.57, "La–F": 2.57, "Ce–S": 2.91, "La–S": 2.95}, "neighbours": {"La": "4 F at 2.57 Å and 5 S (1 at 2.95 and 4 at 2.97 Å)", "Ce": "4 F at 2.57 Å and 5 S (1 at 2.91 and 4 at 2.96 Å)", "S1": "1 La at 2.95 Å and 4 Ce at 2.96 Å", "S2": "1 Ce at 2.91 Å and 4 La at 2.97 Å", "F": "2 La at 2.57 Å and 2 Ce at 2.57 Å"}, "lowest_mixture_of_other_formulas": [{"formula": "CeSF", "space_group": "P4/nmm", "share_of_atoms": 0.5, "formation_energy_eV_per_atom": -3.359, "structure_is_from": "the Materials Project"}, {"formula": "LaSF", "space_group": "P4/nmm", "share_of_atoms": 0.5, "formation_energy_eV_per_atom": -3.459, "structure_is_from": "the Materials Project"}], "energy_above_that_mixture_meV_per_atom": 1}, "notes_on_the_results": {"notes": ["Through its 5 S and 4 F, La shares faces with 4 La, edges with 8 Ce, and corners with 4 La. Through its 5 S and 4 F, Ce shares faces with 4 Ce, edges with 8 La, and corners with 4 Ce.", "The formation energy is relative to double hcp La, fcc Ce, orthorhombic S₈ and F₂ molecules.", "The magnetic order is undecided, since the lowest states are too close to rank with confidence.", "The gap depends on the order: in r²SCAN and on the same k-points, another state, with opposed spins and no net moment, has a gap that is 0.05 eV wider.", "The band gap is direct, at Γ. Both edges of the gap belong to the majority spin."]}, "run_times": {"relaxation_and_ground_state": ["The learned potential PET-MAD, first guess at the structure, which DFT may not use (6 atoms): 12 s on 4 vCPUs (AMD EPYC).", "r²SCAN single point, 25 runs: from 26 s (6 atoms, 294 k-points, light settings) to 2.6 min (6 atoms, 392 k-points, spin-polarised) on 4 vCPUs (Intel Xeon), summing to 28 min.", "r²SCAN single point, 2 runs (12 atoms, spin-polarised): 30 s (196 k-points) and 41 s (360 k-points) on 16 vCPUs (AMD EPYC).", "r²SCAN relaxation, 2 runs (spin-polarised): 61 s (12 atoms, 168 k-points, 5 steps) and 1.8 min (6 atoms, 384 k-points, 7 steps) on 16 vCPUs.", "r²SCAN relaxation (6 atoms, 150 k-points, spin-polarised, 7 steps): 2.5 min on 4 vCPUs (Intel Xeon).", "r²SCAN single point with band energies (6 atoms, 392 k-points, bands at 187 k-points, spin-polarised): 36 s on 16 vCPUs (AMD EPYC).", "r²SCAN single point with band energies (6 atoms, 392 k-points, bands at 4 k-points, spin-polarised): 82 s on 4 vCPUs (Intel Xeon).", "Together these used 3.4 vCPU-hours."]}}